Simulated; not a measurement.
{"formula": "Nb5Cr", "space_group": "Cmmm", "property": "relaxed structure and formation energy", "method": {"name": "r²SCAN", "program": "dft", "known_error": "On magnetic metals in our tests, it missed measured formation enthalpies by 0.08 eV per atom and volumes by 2% on average. Its competing phases and elements may have used any of our builds. Put on one zero, their energies agreed within 0.13 meV per atom in nine of ten, but about one magnetic run in fifty ended in another state."}, "notes": ["A learned potential took the relaxation's first steps, and DFT finished it. No distortion of lower symmetry was looked for, except any that an order of spins or orbitals brings, so the crystal may be unstable against one.", "The hull is built from a list of measured and predicted phases of these elements, in the same method. Most of those were relaxed by a learned potential and then loosely by DFT, which in a few left the potential's cell as it was.", "In our tests the cohesive energies of 22 transition metals missed by 0.4 eV per atom on average, and a compound carries its elements' errors in proportion.", "The states at the Fermi level are averaged over about 0.1 eV.", "A label such as Nb1 counts that element's sites, in the structure's order.", "The formation energy is relative to bcc Nb and antiferromagnetic bcc Cr.", "Our list of phases has no other structure of this formula, so none was compared.", "r²SCAN puts the magnetic metals Cr, Fe and Co too low in energy beside many of their compounds, so one that has been made can seem unstable, most of all where that element is among its competing phases. In our tests, the formation energies of CoSb, Co₂P, Zr₂Co, HfCo₂, FeGe, FeSi and Cr₃Si lay about 0.1 to 0.2 eV per atom above measured ones, but those of Pt's alloys with Cr or Fe (CrPt₃, FePt, FePt₃ and Fe₃Pt) lay about as far below.", "r²SCAN can give a metal moments that are too large, or that the real one lacks, and can choose the wrong order."], "structure": {"cell": {"a": 4.593, "b": 13.827, "c": 3.256}, "sites": [["Nb", "2a", 0, 0, 0], ["Nb", "4i", 0, 0.3363, 0], ["Nb", "4j", 0, 0.1626, 0.5], ["Cr", "2c", 0.5, 0, 0.5]], "relaxed_in": "r²SCAN", "before_relaxation": {"source": "a calculated one from the Alexandria database", "space_group": "Cmmm", "cell": {"a": 4.72, "b": 13.45, "c": 3.261}, "sites": [["Nb", "2a", 0, 0, 0], ["Nb", "4i", 0, 0.343, 0], ["Nb", "4j", 0, 0.1658, 0.5], ["Cr", "2c", 0.5, 0, 0.5]]}}, "values": {"formation_energy_eV_per_atom": 0.09, "energy_above_hull_meV_per_atom": 90, "cohesive_energy_eV_per_atom": 5.85, "band_gap_eV": 0.0, "states_at_fermi_level_per_eV_per_atom": 1.08, "unenhanced_sommerfeld_coefficient_mJ_per_K2_per_mol_of_atoms": 2.55, "density_g_per_cm3": 8.29, "volume_Å3_per_atom": 17.24, "magnetic_order": "antiferromagnetic", "kind_of_order_is_decided_in_this_method": true, "net_moment_μB_per_formula_unit": 0.0, "dimensions_of_bonding": 3, "is_polar": false, "nearest_neighbours_Å": {"Nb–Nb": 2.78, "Nb–Cr": 2.79}, "neighbours": {"Nb1": "10 Nb (4 at 2.78, 4 at 3.23 and 2 at 3.26 Å) and 4 Cr at 2.82 Å", "Nb2": "2 Cr at 2.79 Å and 12 Nb at 2.82 to 3.31 Å", "Nb3": "12 Nb (8 at 2.78 to 2.90 and 4 at 3.26 to 3.33 Å) and 2 Cr at 3.21 Å", "Cr": "12 Nb (4 at 2.79, 4 at 2.82 and 4 at 3.21 Å) and 2 Cr at 3.26 Å"}, "lowest_mixture_of_other_formulas": [{"formula": "Nb", "share_of_atoms": 0.833}, {"formula": "Cr", "share_of_atoms": 0.167}], "energy_above_that_mixture_meV_per_atom": 90}, "notes_on_the_results": {"notes": ["The relaxed crystal is itself among the listed phases, one from Alexandria."]}, "run_times": {"relaxation_and_ground_state": ["The learned potential PET-OMat, first guess at the structure, which DFT may not use (6 atoms): 12 s on 4 vCPUs (Intel Xeon).", "r²SCAN single point, 10 runs: from 7 s (6 atoms, 105 k-points, spin-polarised) to 36 s (12 atoms, 160 k-points, spin-polarised, light settings) on 4 vCPUs (Intel Xeon), summing to 3.9 min.", "r²SCAN single point, 6 runs (spin-polarised): from 14 s (12 atoms, 192 k-points, light settings) to 46 s (24 atoms, 132 k-points, light settings) on 16 vCPUs (Intel Xeon), summing to 2.8 min.", "r²SCAN relaxation, 3 runs (6 atoms): from 19 s (384 k-points, 11 steps) to 56 s (384 k-points, spin-polarised, 10 steps) on 4 vCPUs (Intel Xeon), summing to 1.8 min.", "r²SCAN relaxation, 3 runs (spin-polarised): from 15 s (12 atoms, 192 k-points, 5 steps) to 91 s (24 atoms, 96 k-points, 6 steps) on 16 vCPUs, summing to 3.0 min.", "r²SCAN single point (6 atoms, 320 k-points, spin-polarised, light settings): 37 s on 4 vCPUs (Intel Xeon).", "r²SCAN single point with band energies (12 atoms, 440 k-points, bands at 306 k-points, spin-polarised): 83 s on 16 vCPUs (Intel Xeon).", "Together these used 2.3 vCPU-hours."]}}